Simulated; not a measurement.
{"material": "amorphous Si₄O₅N₂", "defect": "Ge in place of Si", "method": "These results are calculated by density functional theory, in the hybrid HSE06 unless a key names another functional. The film is modelled by 6 periodic cells, with no surface, which were chosen from 32 for a low energy, a wide gap and few dangling bonds. First learned NEP potentials quenched them from the melt at about 4 K/ps and a chosen density, with springs against gas molecules, and the learned PET-MAD-S 1.6 annealed those. r²SCAN then aged each by keeping whichever of over 100 local disturbances lowered it, and r²SCAN+rVV10 relaxed it to zero stress. Plain r²SCAN then relaxed its atoms once more. Each site is a random Si atom of a cell. The film only relaxes about the defect, and isn't melted or annealed with it, so an impurity that was there during growth may be bonded otherwise. Our plane-wave PAW DFT code relaxed each charge at fixed volume and spin, first in r²SCAN (500 eV) from distorted starts and from the neighbouring charges' structures, and then in HSE06 (450 eV) from the best of those, at the k-point (¼, ¼, ¼), with Γ too for the band edges. Spin–orbit coupling and zero-point motion are left out. Charged cells have Kumagai and Oba's correction, and vertical levels that of Gake et al., both in our own code, with the film's dielectric constants from perturbation theory in r²SCAN, at Γ in one to three of its cells.", "known_error": "In our tests, mostly on vacancies, H and main-group guests in oxides and nitrides, a site's thermodynamic level in HSE06 moved by 0.05 eV in VASP at the same structures (root mean square), by 0.2 in a cell four times as large, and by 0.2 with 60% more starts, which moved a mean of six sites by 0.1. Most hardly moved, and a few by 1 eV or more. Those starts moved HSE06's vertical levels by 0.4 eV, and formation energies in both HSE06 and r²SCAN by 0.2, apart from two sites in Si₃N₄. Where we compared them, HSE06's gaps of such cells lay from about 1.5 eV under measured ones (SiO₂ and AlN) to about 1 over (Nb₂O₅), so whether a level near an edge is in a real film's gap isn't settled.", "check_against_measurements": "We found no measured level of an identified defect in an amorphous nitride. In HSE06, eleven vertical levels in amorphous oxides were 0.9 eV from measured absorption, photoemission and detrapping energies (root mean square), which misses our bar of 0.6, though an absorption also has the attraction that these leave out. The error in a change was 1.2 eV, against 2.1 for predicting none. HSE06's thermodynamic levels in two silicate glasses failed against redox potentials in melts: under 80% of pairs were in order, and changes were worse than predicting none. A melt compensates each charge and these cells don't, and the errors follow the defect's charge, by about 1 eV for each unit.", "warnings": ["Some of these results are doubtful; see the notes after them."], "definitions": "A level is the Fermi level at which two relaxed charges are equal in energy, whatever barrier lies between them. A vertical level keeps the atoms of its first charge, and has no attraction between electron and hole. Each method's edges are its own highest filled and lowest empty levels of the same cell with nothing added. They can be tail states, and they and the film's own traps can lie on the miscoordinated atoms that a fast quench leaves. U is the level at which a charge gains an electron less that at which it loses one. It is given only at sites where every carrier is on or beside the defect, and the spin on the Ge changes in both steps with no bond between anions made or broken, so its mean needn't be the difference of the mean levels. A carrier counts as spread if under about half of it lies in a sphere of 15 atoms' volume. So small a cell can't hold a shallow, hydrogen-like state. A state with no unpaired electron is spin-restricted. Each method has its own state of each charge, which is the lowest that it found, except that one with a spread carrier has to be 0.7 eV lower to count, and one with a carrier trapped elsewhere 0.5 eV. Charges that weren't tried can be lower, as the film itself can trap further carriers. A bond is any contact within 0.45 Å of the covalent radii's sum that no third atom bridges at over 80°. Formation energies have the Fermi level at the method's own valence edge, and exchange atoms with Ge and Si. They leave out what the glass itself gained, where undoing the defect shows a gain. If the Ge held all the change, its formal valence would be the charge plus 4. An atom's spin or share is that in its Voronoi cell.", "charges_tried": ["+1", "0", "−1", "−2"], "site": "1 of 6", "place_angstrom": [9.46, 7.47, 1.89], "bonds_of_the_Si_that_was_there_in_r2scan": "O at 1.62, O at 1.67, N at 1.71, N at 1.76 Å", "the_host_cells_atoms_by_number_of_bonds_in_r2scan": {"N": {"3": 20}, "O": {"2": 50}, "Si": {"4": 40}}, "structure_before_relaxing_made_from_the_r2scan_host": {"lattice_angstrom": [[11.574, -0.04, 0.203], [-0.044, 11.236, -0.075], [0.204, -0.074, 11.599]], "positions_angstrom": {"N1": [2.67, 6.9, 1.96], "N2": [1.54, 3.91, 9.04], "N3": [3.67, 4.65, 10.01], "N4": [10.98, 0.37, 2.3], "N5": [0.62, 5.3, 3.11], "N6": [0.27, 7.25, 7.81], "N7": [1.15, 5.14, 0.28], "N8": [6.5, 8.74, 4.16], "N9": [10.29, 5.96, 1.54], "N10": [2.75, 3.07, 4.61], "N11": [1.92, 1.65, 2.44], "N12": [7.87, 10.14, 11.27], "N13": [1.7, 2.28, 6.72], "N14": [1.36, 7.11, 5.52], "N15": [8.42, 1.54, 7.54], "N16": [3.26, 4.47, 2.18], "N17": [1.49, 9.8, 2.0], "N18": [11.43, 2.34, 4.51], "N19": [8.1, 7.32, 2.9], "N20": [2.43, 0.16, 0.03], "O21": [5.03, 6.6, 9.18], "O22": [5.14, 10.23, 11.0], "O23": [9.09, 9.21, 4.62], "O24": [10.49, 8.68, 2.41], "O25": [7.11, 7.86, 7.9], "O26": [2.79, 9.64, 9.6], "O27": [0.71, 4.52, 5.67], "O28": [4.56, 1.7, 6.12], "O29": [4.95, 10.43, 5.58], "O30": [8.1, 6.98, 5.73], "O31": [11.71, 1.29, 11.48], "O32": [6.52, 8.1, 10.41], "O33": [8.93, 1.25, 0.52], "O34": [4.67, 2.24, 2.72], "O35": [6.33, 2.94, 8.44], "O36": [5.36, 6.6, 2.75], "O37": [9.65, 4.29, 3.81], "O38": [0.66, 7.75, 0.39], "O39": [8.67, 1.97, 4.79], "O40": [6.57, 4.82, 10.17], "O41": [9.39, 6.57, 8.12], "O42": [7.19, 5.27, 7.56], "O43": [3.96, 11.08, 2.03], "O44": [6.07, 8.76, 1.37], "O45": [10.72, 8.95, 6.55], "O46": [6.19, 0.11, 3.42], "O47": [8.95, 7.99, 0.44], "O48": [11.11, 3.14, 2.02], "O49": [4.96, 9.07, 8.33], "O50": [9.83, 3.55, 6.44], "O51": [6.29, 0.99, 0.99], "O52": [2.81, 6.11, 7.8], "O53": [3.79, 3.86, 7.25], "O54": [8.78, 3.76, 8.95], "O55": [-0.03, 10.13, 4.14], "O56": [10.63, 6.48, 5.3], "O57": [3.46, 11.07, 7.55], "O58": [9.87, 8.58, 9.67], "O59": [10.29, 10.28, -0.01], "O60": [2.61, 8.63, 7.2], "O61": [1.62, 1.22, 9.22], "O62": [2.36, 2.65, 11.34], "O63": [7.38, 11.01, 5.55], "O64": [10.97, 2.32, 8.45], "O65": [6.02, 0.39, 7.92], "O66": [7.38, 1.24, 10.1], "O67": [10.99, 6.29, 10.4], "O68": [3.18, 8.76, 0.27], "O69": [9.99, 0.11, 6.04], "O70": [4.81, 6.0, 0.34], "Si71": [4.82, 0.29, 6.83], "Si72": [10.55, 7.19, 9.12], "Si73": [10.32, 9.93, 5.36], "Si74": [7.99, 6.66, 7.31], "Si75": [7.72, 0.6, 11.55], "Si76": [11.48, 6.28, 0.26], "Si77": [3.31, 2.71, 6.21], "Si78": [10.71, 4.64, 2.61], "Si79": [1.83, 5.39, 1.9], "Si80": [1.97, 8.3, 1.23], "Si81": [9.33, 9.21, 11.08], "Si82": [0.55, 5.83, 4.74], "Si83": [7.03, 1.47, 8.54], "Si84": [4.16, 6.0, 1.83], "Si85": [5.09, 5.49, 10.39], "Si86": [9.56, 2.81, 7.87], "Si87": [7.22, 4.23, 8.8], "Si88": [0.19, 1.89, 2.67], "Si89": [10.39, 0.54, 0.69], "Si90": [3.44, 9.58, 8.15], "Si91": [3.52, 10.02, 10.98], "Si92": [2.18, 4.1, 10.68], "Si93": [6.43, 7.84, 2.67], "Si94": [6.4, 9.29, 11.47], "Si95": [2.42, 0.09, 1.76], "Si96": [11.45, 9.98, 2.73], "Si97": [1.88, 7.21, 7.16], "Si98": [5.89, 7.92, 8.93], "Si99": [1.03, 2.44, 8.3], "Si100": [5.31, 0.81, 2.28], "Si101": [11.34, 7.48, 6.39], "Si102": [2.99, 4.64, 8.42], "Si103": [8.55, 0.85, 5.99], "Si104": [1.13, 3.0, 5.26], "Si105": [1.7, 1.26, 10.84], "Si106": [8.04, 8.01, 4.49], "Si107": [6.23, 10.35, 4.61], "Si108": [3.19, 2.88, 2.95], "Si109": [9.87, 3.07, 4.88], "Ge110": [9.46, 7.47, 1.89]}}, "gap_in_hse06_ev": 5.95, "gap_in_r2scan_ev": 4.99, "levels": [{"charges": "+1/0", "above_valence_edge_in_hse06_ev": 0.01, "below_conduction_edge_in_hse06_ev": 5.94, "above_valence_edge_in_r2scan_ev": -0.35, "notes_on_hse06": ["Here a carrier lies mainly on the film's atoms beyond the defect's first neighbours at charge +1, in a trap that the film has anyway or that the defect made."]}, {"charges": "0/−1", "above_valence_edge_in_hse06_ev": 5.29, "below_conduction_edge_in_hse06_ev": 0.66, "above_valence_edge_in_r2scan_ev": 4.51}, {"charges": "−1/−2", "above_valence_edge_in_hse06_ev": 5.35, "below_conduction_edge_in_hse06_ev": 0.6, "above_valence_edge_in_r2scan_ev": 4.66}], "vertical_levels": [{"from_charge": "−1", "to_charge": "0", "above_valence_edge_in_hse06_ev": 3.22, "below_conduction_edge_in_hse06_ev": 2.73}, {"from_charge": "−1", "to_charge": "−2", "above_valence_edge_in_hse06_ev": 6.87, "below_conduction_edge_in_hse06_ev": -0.92, "notes_on_hse06": ["Here it lies within the conduction band."]}, {"from_charge": "−2", "to_charge": "−1", "above_valence_edge_in_hse06_ev": 3.77, "below_conduction_edge_in_hse06_ev": 2.18}], "u_by_charge_in_hse06_ev": {"−1": 0.06}, "states_in_hse06": [{"charge": "+1", "unpaired_electrons": 1, "carriers": "some trapped elsewhere in the film", "lowest_of_the_charges_tried_at_fermi_levels": "below 0.01 eV", "formation_energy_in_r2scan_ev": 3.41, "correction_included_in_hse06_ev": 0.38, "bonds_of_the_added_Ge": "O at 1.74, O at 1.79, N at 1.79, N at 1.84 Å", "atoms_with_most_spin": [{"atom": "N10", "spin": 0.67, "from_the_added_atom_angstrom": 7.2, "bonds": "Si at 1.78, Si at 1.81, Si at 1.81 Å"}, {"atom": "N11", "spin": 0.12, "from_the_added_atom_angstrom": 6.8, "bonds": "Si at 1.78, Si at 1.80, Si at 1.80 Å"}], "unpaired_electrons_tried_in_either_method": [1], "starts": {"HSE06": 3, "r²SCAN": 8}, "largest_force_ev_per_angstrom": 0.011, "relaxed_positions_of_atoms_that_moved_over_0.15_angstrom": {"O27": [0.86, 4.53, 5.63]}}, {"charge": "0", "unpaired_electrons": 0, "lowest_of_the_charges_tried_at_fermi_levels": "above 0.01 eV and below 5.29 eV", "formation_energy_in_r2scan_ev": 3.06, "bonds_of_the_added_Ge": "O at 1.74, O at 1.78, N at 1.79, N at 1.84 Å", "unpaired_electrons_tried_in_either_method": [0], "starts": {"HSE06": 1, "r²SCAN": 7}, "largest_force_ev_per_angstrom": 0.047}, {"charge": "−1", "unpaired_electrons": 1, "carriers": "on or beside the defect", "lowest_of_the_charges_tried_at_fermi_levels": "above 5.29 eV and below 5.35 eV", "formation_energy_in_r2scan_ev": 7.57, "correction_included_in_hse06_ev": 0.31, "bonds_of_the_added_Ge": "O at 1.82, N at 1.87, O at 1.90, N at 2.03 Å", "atoms_with_most_spin": [{"atom": "Ge110", "spin": 0.45}, {"atom": "N9", "spin": 0.18, "from_the_added_atom_angstrom": 2.0, "bonds": "Si at 1.69, Si at 1.71, Ge at 2.03 Å"}, {"atom": "O24", "spin": 0.13, "from_the_added_atom_angstrom": 1.9, "bonds": "Si at 1.57, Ge at 1.90 Å"}], "unpaired_electrons_tried_in_either_method": [1], "starts": {"HSE06": 1, "r²SCAN": 12}, "largest_force_ev_per_angstrom": 0.011, "relaxed_positions_of_atoms_that_moved_over_0.15_angstrom": {"N9": [10.2, 5.63, 1.31], "N19": [7.89, 7.25, 2.97], "O24": [10.32, 9.1, 2.29], "O36": [5.22, 6.63, 2.81], "O38": [0.53, 7.67, 0.53], "Ge110": [9.54, 7.37, 2.1]}}, {"charge": "−2", "unpaired_electrons": 0, "carriers": "on or beside the defect", "lowest_of_the_charges_tried_at_fermi_levels": "above 5.35 eV", "formation_energy_in_r2scan_ev": 12.22, "correction_included_in_hse06_ev": 1.3, "bonds_of_the_added_Ge": "O at 1.91, N at 1.97, O at 2.00, N at 2.36 Å", "unpaired_electrons_tried_in_either_method": [0, 2], "starts": {"HSE06": 1, "r²SCAN": 17}, "largest_force_ev_per_angstrom": 0.017, "relaxed_positions_of_atoms_that_moved_over_0.15_angstrom": {"N4": [11.12, 0.52, 2.22], "N8": [6.35, 8.76, 4.23], "N9": [10.16, 5.45, 1.19], "N19": [7.86, 7.25, 2.98], "O23": [8.95, 9.17, 4.69], "O24": [10.04, 9.45, 2.26], "O36": [5.19, 6.63, 2.82], "O37": [9.65, 4.15, 3.73], "O38": [0.47, 7.64, 0.54], "O44": [5.92, 8.76, 1.43], "O47": [9.07, 7.91, 0.52], "O48": [11.29, 3.11, 1.98], "O56": [10.57, 6.36, 5.4], "O59": [10.3, 10.39, -0.18], "O68": [2.99, 8.72, 0.25], "Si76": [11.35, 6.12, 0.24], "Si78": [10.66, 4.55, 2.47], "Si80": [1.81, 8.27, 1.25], "Si81": [9.38, 9.14, 11.22], "Si96": [11.36, 10.15, 2.72], "Si106": [7.89, 7.97, 4.51], "Ge110": [9.69, 7.49, 2.28]}}], "notes_on_the_results": {"warnings": ["HSE06 often shares a hole between two O in silica, as at five of our six sites of Al there, where spin resonance finds it on one."]}}